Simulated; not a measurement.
{"formula": "KHSi2O5", "space_group": "Pnma", "property": "elastic stiffness", "method": {"name": "r²SCAN, from the stresses under strains of about 1% with the atoms relaxed, at 0 K", "program": "dft", "known_error": "In our tests of r²SCAN on semiconductors and insulators without moments, the bulk modulus was typically 6% from the measured one (167 crystals), and the shear modulus 4%, mostly too high (57)."}, "notes": ["The constants are the independent ones, in Voigt's notation, with x along a and y in the plane of a and b.", "The first three moduli are a polycrystal's, as Hill's means of Reuss's and Voigt's bounds, and they give the sound speeds and the Debye temperature. The hydrostatic bulk modulus is a single crystal's, in the limit of zero pressure. The minimum conductivity is Cahill's estimate of what vibrations alone would carry in the same solid fully disordered, at high temperature, and isn't the crystal's.", "An elastically stable crystal can still have unstable vibrations.", "The remaining notes are on the crystal's structure and ground state.", "The gap in r²SCAN is typically 20 to 30% too narrow, by our tests."], "values": {"bulk_modulus_GPa": 38.3, "shear_modulus_GPa": 25.0, "young_modulus_GPa": 61.7, "poisson_ratio": 0.23, "elastically_stable": true, "elastic_constants_GPa": {"C11": 79.8, "C12": 36.0, "C13": 24.1, "C22": 68.3, "C23": 11.3, "C33": 63.7, "C44": 36.6, "C55": 30.6, "C66": 17.2}, "density_g_per_cm3": 2.43, "hydrostatic_bulk_modulus_GPa": 37.2, "bulk_modulus_bounds_GPa": [37.2, 39.4], "shear_modulus_bounds_GPa": [23.8, 26.2], "universal_anisotropy_index": 0.57, "bulk_over_shear_modulus": 1.53, "young_moduli_along_x_y_z_GPa": [55.5, 52.1, 56.4], "linear_compressibilities_along_x_y_z_per_TPa": [4.11, 10.4, 12.3], "longitudinal_sound_speed_km_per_s": 5.43, "transverse_sound_speed_km_per_s": 3.21, "mean_sound_speed_km_per_s": 3.56, "debye_temperature_K": 446, "minimum_lattice_thermal_conductivity_W_per_m_K": 1.2}, "measured": ["Measured on K2Si4O9(H2O) (orthorhombic): density 2.417 g/cm³ (listed as specific gravity).", "Measured on KHSi2O5 (phase not stated): density 2.417 g/cm³ (288 K)."], "structure": {"cell": {"a": 12.471, "b": 8.16, "c": 4.738}, "sites": [["K", "4c", 0.0395, 0.25, 0.465], ["H", "4a", 0, 0, 0], ["Si", "8d", 0.1867, 0.5621, 0.9779], ["O", "4c", 0.3146, 0.25, 0.5967], ["O", "8d", 0.0753, 0.5077, 0.8419], ["O", "8d", 0.2152, 0.0522, 0.2505]], "relaxed_in": "r²SCAN", "starting_structure": "a calculated one from the Materials Project"}, "ground_state": {"method": "r²SCAN", "program": "dft", "energy_above_hull_meV_per_atom": 0, "magnetic_order": "none"}, "run_times": {"this_property": ["r²SCAN relaxation in a fixed cell for the elastic constants, 7 runs (36 atoms, 36 k-points): from 11 s (2 steps) to 24 s (7 steps) on 16 vCPUs (AMD EPYC), summing to 2.3 min."]}}